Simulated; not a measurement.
{"formula": "B4C", "space_group": "Cm", "property": "the electronic and static permittivities, Born charges and optical vibrations at Γ", "method": {"name": "the dielectric response, starting from the crystal as relaxed in PBE0", "program": "our DFT code", "run_in": "PBE0", "as_run": ["Our DFT code calculated the response to a field and the vibrations at Γ by perturbation theory in PBE0, for the relaxed crystal. The force constants come from a coarser k-mesh than usual, and are corrected by the change that r²SCAN shows between the two."], "by_quantity": ["birefringence: PBE0, of the electrons alone, at long wavelengths; in size", "refractive index: PBE0, of the electrons alone, at long wavelengths"], "in_general": "Perturbation theory gives the electronic permittivity and, except in most magnets, the Born charges. Where it can't take the ground state's functional, another stands in. Harmonic vibrations give the ions' part. Against measurements, r²SCAN's electronic permittivity was typically 5% off (HSE06's 2%), at worst 31% high or 66% low, and the top frequency 3%. Across 120 crystals, r²SCAN's static permittivity was typically 4% off below 20, and 21% above. Our DFT code gives the electrons' response and force constants. A repeat uses VASP. Our own scripts take slopes where runs give only forces or Berry phases, impose symmetry and sum rules, find the modes, and apply Gonze and Lee's formulas.", "caveats": ["Real boron carbide has mostly B₁₁C icosahedra and C–B–C chains, and is rhombohedral because the C takes different places in different icosahedra. In this ordered monoclinic model it always takes the same."]}, "notes": ["Our DFT code calculated the response to a field and the vibrations at Γ by perturbation theory in PBE0, for the relaxed crystal. The force constants come from a coarser k-mesh than usual, and are corrected by the change that r²SCAN shows between the two."], "structure": {"cell": {"a": 8.73, "b": 5.579, "c": 5.03, "beta": 118.82}, "sites": [["B", "2a", 0, 0, 0], ["B", "2a", 0.1851, 0, 0.6573], ["B", "2a", 0.3832, 0, 0.6313], ["B", "2a", 0.6938, 0, 0.8081], ["B", "4b", 0.0247, 0.1624, 0.3241], ["B", "4b", 0.1326, 0.2565, 0.1184], ["B", "4b", 0.2507, 0.2542, 0.5141], ["B", "4b", 0.3562, 0.1608, 0.3038], ["C", "2a", 0.1963, 0, 0.9951], ["C", "2a", 0.5725, 0, 0.9236], ["C", "2a", 0.8177, 0, 0.7005]], "relaxed_in": "PBE0", "starting_structure": "a calculated one from the Materials Project"}, "values": {"electronic_permittivity": 6.42, "static_permittivity": 7.5, "refractive_index": 2.533, "birefringence": 0.032, "lowest_optical_vibration_at_Γ_in_cm⁻¹": 386, "highest_vibration_at_Γ_without_the_longitudinal_shift_in_cm⁻¹": 1625, "highest_vibration_at_Γ_with_the_longitudinal_shift_in_cm⁻¹": 1657}, "notes_on_the_results": {"notes": ["Electronic permittivity ε∞, with the ions held: 6.46 along b, and from 6.32 to 6.48 in the plane of a and c, with a mean of 6.42. Well below the gap and above the vibrations, the mean gives a refractive index of 2.533, and the birefringence is 0.032.", "Born charges in e, as means over directions, with their range over an element's sites: B −0.20 to +2.41, C −1.86 to −0.70.", "Static permittivity, with the ions free and the cell held: 7.84 along b, and from 6.86 to 7.70 in the plane of a and c, with a mean of 7.47. Of the 1.05 that the ions add to the mean, 0.27 comes from the vibration at 386 cm⁻¹ (kinetic energy 94% B), 0.27 from that at 423 cm⁻¹ (98% B) and 0.09 from that at 1140 cm⁻¹ (69% B and 31% C). The polar vibrations' mean frequency, weighted by what each adds and taken over inverse squares, is 517 cm⁻¹.", "Optical vibrations at Γ, without the longitudinal shift, run from 386 to 1625 cm⁻¹, and number 42. The lowest one's kinetic energy is 94% B, and the highest one's 64% B and 36% C. With the field that a long polar wave brings, the highest frequency in any direction is 1657 cm⁻¹."]}, "run_times": {"this_calculation": ["Our DFT code, PBE0 DFPT Γ-point phonons with their ground state (15 atoms, 36 k-points): 16 min on 16 vCPUs (AMD EPYC).", "Our DFT code, r²SCAN DFPT Γ-point phonons with their ground state, 2 runs (15 atoms): 84 s (36 k-points) and 1.9 min (80 k-points) on 16 vCPUs.", "Our DFT code, PBE0 single point (15 atoms, 24 k-points): 7 s on 16 vCPUs (AMD EPYC).", "Our DFT code, PBE0 DFPT permittivity and Born charges with their ground state, 2 runs (15 atoms): 54 s (24 k-points) and 3.4 min (105 k-points) on 16 vCPUs.", "Together these used 6.2 vCPU-hours."]}}